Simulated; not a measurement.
{"material": "amorphous SiO₂/largely crystalline HfO₂ with an oxide layer of 75% Na and 25% Dy", "family": "dipole layers between amorphous silica and largely crystalline hafnia", "design": {"dopant": "Na", "codopant": "Dy", "share": 25}, "added_cations_1e14_per_cm2": {"Dy": 1.81, "Na": 5.44}, "method": "Learned potentials made this structure. NEP89 quenched the two films, and PET-MAD relaxed them, and then, with every mass set to 25 u, melted the middle of the stack at 5000 K, held it at 3200 K for 4.5 ps, cooled it to 1400 K in 9 ps and then to 100 K, and relaxed it. r²SCAN in our DFT code at 500 eV (PAW, Γ point, dipole correction) then relaxed it for up to 12 steps, towards 0.12 eV/Å. Atoms tagged 0 stayed where the potentials put them, and those tagged 2 moved as one body. The undoped stacks' and crystalline oxides' values were calculated beforehand in our DFT code, with the same PAW files. A threshold shift is the vacuum step of a blank, which is the same stack with a layer of HfO₂, less this stack's. The learned potential is poor for open 4f shells, so it melted Y in place of Dy, and only the DFT relaxation tells the two apart. There Dy is trivalent, with its 4f electrons held in the core, so their levels are left out of the gap.", "check_against_measurements": "This method missed its check: for six elements, differences between mean shifts were 0.32 V off, where 0.25 was allowed and predicting no change gives 0.44. That supports a large change's direction, and not its size. The other quantities are unchecked. Measured with Dy alone, in other stacks: about −0.25 V from a 1 nm cap, of which an unknown share reached the interface (Van Elshocht et al., Journal of Vacuum Science and Technology B 27, 209, 2009). No measured shift was compared for Na.", "limits": "There is no silicon channel, gate metal or fixed charge, and the layer was put at the interface by hand. The potentials have no explicit long-range electrostatics. PET-MAD's energies favour large dipoles more than r²SCAN's do, so it probably exaggerates differences between layers. The slab's free faces can set its gap. The melt's height is fixed by an assumed volume for each oxide, which the added thickness mostly repeats.", "note": "This is one small glass. Its step scatters from glass to glass by 0.6 to 1.2 V, depending on the layer, so only the mean of many is a prediction. A state's shares are as our DFT code divides it among the atoms, and another division would give other shares.", "caution": "Some of these results are doubtful; see the notes after them.", "zero_of_the_shifts": "The blank only adds HfO₂ to HfO₂, which should shift nothing, yet its vacuum step lies 0.26 ± 0.05 V from that of the stack with no layer, for an unknown cause. So the zero of these shifts is unsure by about that much, and those from the blank were mostly more negative than the measured ones.", "threshold_shift_of_all_cells_V": {"mean": -1.34, "standard_error": 0.082, "cells": 127, "mean_from_the_stack_with_no_layer": -1.087}, "r2SCAN": {"vacuum_step_hafnia_less_silica_eV": 0.289, "slab_gap_eV": 3.245, "highest_filled_state_shares": {"O": 0.94, "Si": 0.0, "Hf": 0.04, "Na": 0.01, "Dy": 0.01}, "lowest_empty_state_shares": {"O": 0.66, "Si": 0.25, "Hf": 0.0, "Na": 0.08, "Dy": 0.0}, "threshold_shift_V": -1.023, "largest_force_left_eV_per_angstrom": 0.471, "dopants": {"Dy": {"effective_coordination_number": 5.55, "oxygen_bond_angstrom": 2.298, "share_of_its_oxygens_on_Si": 0.25, "share_of_its_oxygens_on_Hf": 0.83}, "Na": {"effective_coordination_number": 4.17, "oxygen_bond_angstrom": 2.378, "share_of_its_oxygens_on_Si": 0.5, "share_of_its_oxygens_on_Hf": 0.77}}, "Si_O_Si_bridges": 43, "oxygens_on_one_Si": 10, "O_O_bonds": 0}, "structure_from_the_learned_potentials": {"cell_angstrom": [10.5, 10.5, 28.0], "elements": "O O Si O O O O O O O Si O O O Si Si O O Si Si O O Si Si O O Si O Si Si O Si Si Si Si Si O Si Si O Si O Si O O O O O Si O O O O O O Si O O O O O O O Si O O Si O O O O O O Hf Hf Hf O O O Hf O O O O O Hf O O O Hf Hf Hf O O O Hf O O O O O Hf O O O O O O O Hf O O O O Hf O Hf O O Hf Hf O O O Hf O O O O O Hf O Hf Hf Hf Hf O Hf O O O Hf O Hf O Na Na Dy Dy O Na O O O Na Na O Na", "tags": "10100010110100101111011010000011100011111111101011110000100000100001011122112221211122111112122221211212212122121111121221112222222111121112222111111111111111", "positions_angstrom": [[8.328, 8.713, 9.834], [10.096, 2.97, 5.942], [0.908, 9.816, 11.09], [10.276, 7.886, 8.065], [8.275, 9.634, 7.422], [0.673, 5.413, 7.184], [8.871, 5.552, 9.858], [6.567, 9.819, 5.277], [1.132, 6.239, 9.64], [10.09, 9.011, 11.679], [7.968, 6.648, 6.291], [6.026, 6.658, 13.4], [10.433, 0.871, 7.486], [6.603, 4.826, 8.283], [6.287, 7.371, 11.978], [10.237, 1.318, 5.932], [2.878, 1.344, 15.625], [9.304, 2.229, 13.177], [1.332, 1.518, 16.194], [2.382, 5.502, 10.393], [8.426, 7.992, 5.435], [3.37, 2.495, 11.072], [7.245, 5.955, 14.36], [3.906, 7.888, 7.841], [3.428, 6.682, 10.683], [9.047, 0.356, 5.307], [1.273, 0.52, 8.317], [5.052, 3.951, 6.461], [8.095, 9.594, 5.809], [8.754, 8.41, 8.374], [6.839, 4.507, 14.825], [3.663, 8.26, 10.787], [3.088, 2.779, 9.503], [2.573, 0.771, 5.778], [4.541, 2.48, 6.912], [5.128, 10.182, 5.942], [2.374, 9.103, 11.423], [0.09, 2.215, 12.235], [8.476, 9.42, 11.28], [7.607, 8.33, 12.173], [7.242, 5.236, 9.758], [5.026, 8.39, 11.663], [2.832, 3.317, 12.437], [2.843, 4.367, 9.315], [2.334, 4.769, 11.829], [2.347, 10.496, 7.213], [7.041, 7.45, 19.053], [4.578, 6.407, 7.692], [9.243, 3.936, 9.907], [10.234, 3.173, 10.906], [6.44, 6.244, 10.742], [7.606, 3.635, 10.292], [7.896, 7.128, 7.86], [5.435, 1.147, 6.624], [3.135, 2.264, 6.116], [9.962, 4.317, 6.904], [8.083, 0.42, 11.243], [4.354, 2.448, 8.519], [2.32, 7.533, 7.602], [6.473, 6.124, 5.934], [8.878, 5.3, 6.181], [1.109, 0.936, 5.097], [3.998, 8.7, 9.257], [0.96, 6.769, 8.077], [9.624, 3.639, 8.351], [4.681, 8.892, 6.827], [5.628, 5.337, 7.084], [1.85, 1.868, 9.008], [3.78, 10.468, 5.018], [2.159, 8.674, 18.248], [0.74, 0.771, 11.753], [0.892, 9.959, 9.473], [5.817, 5.69, 20.971], [7.072, 2.188, 22.553], [1.354, 2.451, 18.914], [8.5, 2.056, 18.555], [8.54, 5.692, 21.158], [5.818, 2.189, 20.971], [5.78, 0.439, 22.928], [1.467, 7.691, 16.237], [5.778, 7.445, 22.927], [4.998, 8.869, 17.526], [0.287, 0.951, 15.133], [7.762, 9.347, 17.452], [0.525, 3.941, 22.919], [9.656, 7.441, 21.446], [0.986, 7.928, 14.354], [9.924, 0.637, 19.318], [4.723, 4.016, 19.431], [5.298, 2.104, 18.626], [8.683, 1.148, 14.806], [7.074, 9.187, 22.553], [8.652, 1.999, 16.631], [3.292, 2.191, 21.167], [5.82, 9.186, 20.969], [9.655, 3.94, 21.445], [0.526, 0.44, 22.92], [10.256, 6.419, 16.554], [8.542, 9.19, 21.159], [4.803, 3.547, 16.682], [8.502, 9.786, 14.466], [4.404, 7.443, 21.457], [5.147, 0.953, 16.823], [8.222, 7.439, 22.976], [2.967, 3.941, 22.979], [2.479, 6.022, 16.791], [5.779, 3.943, 22.928], [10.283, 8.845, 16.905], [8.219, 3.941, 22.971], [1.817, 9.189, 22.553], [1.91, 4.353, 19.056], [0.525, 7.44, 22.92], [7.0, 3.385, 18.626], [3.232, 2.311, 18.328], [6.529, 5.427, 18.937], [4.499, 0.275, 19.343], [3.493, 10.186, 17.315], [0.568, 5.685, 20.963], [8.592, 5.968, 13.463], [1.818, 5.688, 22.551], [7.074, 5.691, 22.552], [9.901, 7.59, 19.219], [7.0, 0.832, 19.016], [8.32, 5.548, 17.981], [9.655, 0.441, 21.447], [3.29, 9.193, 21.167], [2.966, 0.441, 22.982], [3.291, 5.692, 21.165], [0.565, 2.188, 20.965], [8.221, 0.439, 22.974], [4.406, 0.441, 21.458], [9.848, 3.546, 19.262], [8.565, 7.52, 17.379], [6.343, 9.369, 18.825], [0.397, 9.379, 18.694], [4.406, 3.943, 21.456], [1.404, 2.782, 12.993], [4.871, 2.281, 15.232], [5.02, 5.976, 17.874], [0.567, 9.186, 20.965], [8.538, 2.19, 21.159], [1.819, 2.19, 22.551], [2.964, 7.441, 22.98], [3.527, 4.622, 17.794], [3.964, 3.159, 13.546], [4.652, 7.172, 16.068], [6.817, 1.44, 9.778], [9.428, 7.9, 14.007], [0.117, 5.516, 18.538], [6.624, 1.587, 14.54], [1.962, 10.049, 14.073], [1.436, 0.571, 17.624], [0.903, 2.911, 16.94], [7.561, 7.123, 15.537], [6.474, 9.672, 15.62], [8.905, 4.326, 16.013], [3.024, 9.018, 15.78], [7.228, 3.293, 12.915]]}, "structure_after_r2SCAN": {"cell_angstrom": [10.5, 10.5, 28.0], "elements": "O O Si O O O O O O O Si O O O Si Si O O Si Si O O Si Si O O Si O Si Si O Si Si Si Si Si O Si Si O Si O Si O O O O O Si O O O O O O Si O O O O O O O Si O O Si O O O O O O Hf Hf Hf O O O Hf O O O O O Hf O O O Hf Hf Hf O O O Hf O O O O O Hf O O O O O O O Hf O O O O Hf O Hf O O Hf Hf O O O Hf O O O O O Hf O Hf Hf Hf Hf O Hf O O O Hf O Hf O Na Na Dy Dy O Na O O O Na Na O Na", "tags": "10100010110100101111011010000011100011111111101011110000100000100001011122112221211122111112122221211212212122121111121221112222222111121112222111111111111111", "positions_angstrom": [[8.34, 8.74, 9.833], [10.096, 2.97, 5.942], [0.936, 9.75, 11.057], [10.276, 7.886, 8.065], [8.275, 9.634, 7.422], [0.673, 5.413, 7.184], [8.858, 5.51, 9.888], [6.567, 9.819, 5.277], [1.12, 6.251, 9.639], [10.166, 8.888, 11.614], [7.968, 6.648, 6.291], [5.91, 6.505, 13.325], [10.433, 0.871, 7.486], [6.603, 4.826, 8.283], [6.284, 7.247, 11.951], [10.237, 1.318, 5.932], [2.936, 1.359, 15.441], [9.352, 2.233, 13.05], [1.376, 1.573, 15.919], [2.384, 5.509, 10.354], [8.426, 7.992, 5.435], [3.409, 2.514, 11.018], [7.0, 5.781, 14.404], [3.906, 7.888, 7.841], [3.455, 6.67, 10.609], [9.047, 0.356, 5.307], [1.273, 0.52, 8.317], [5.052, 3.951, 6.461], [8.095, 9.594, 5.809], [8.754, 8.41, 8.374], [6.424, 4.335, 14.805], [3.707, 8.242, 10.768], [3.078, 2.793, 9.466], [2.573, 0.771, 5.778], [4.541, 2.48, 6.912], [5.128, 10.182, 5.942], [2.429, 9.089, 11.394], [0.17, 2.181, 12.178], [8.537, 9.251, 11.361], [7.698, 8.047, 12.142], [7.241, 5.16, 9.759], [5.091, 8.338, 11.619], [2.881, 3.344, 12.372], [2.816, 4.375, 9.264], [2.332, 4.786, 11.786], [2.347, 10.496, 7.213], [7.027, 7.47, 18.823], [4.578, 6.407, 7.692], [9.262, 3.899, 9.906], [10.317, 3.156, 10.847], [6.386, 6.132, 10.714], [7.63, 3.565, 10.283], [7.896, 7.128, 7.86], [5.435, 1.147, 6.624], [3.135, 2.264, 6.116], [9.962, 4.317, 6.904], [8.096, 0.223, 11.483], [4.354, 2.448, 8.519], [2.32, 7.533, 7.602], [6.473, 6.124, 5.934], [8.878, 5.3, 6.181], [1.109, 0.936, 5.097], [4.032, 8.709, 9.244], [0.96, 6.769, 8.077], [9.624, 3.639, 8.351], [4.681, 8.892, 6.827], [5.628, 5.337, 7.084], [1.84, 1.877, 8.991], [3.78, 10.468, 5.018], [2.241, 8.877, 18.11], [0.762, 0.721, 11.689], [0.939, 9.924, 9.441], [5.851, 5.705, 20.741], [7.105, 2.203, 22.322], [1.304, 2.391, 18.663], [8.501, 2.08, 18.293], [8.574, 5.707, 20.927], [5.851, 2.203, 20.74], [5.813, 0.454, 22.697], [1.482, 7.798, 16.049], [5.812, 7.46, 22.696], [5.078, 9.078, 17.199], [0.361, 0.973, 14.832], [7.824, 9.381, 17.265], [0.559, 3.955, 22.689], [9.69, 7.455, 21.215], [1.005, 7.869, 14.152], [9.969, 0.689, 19.083], [4.707, 4.037, 19.196], [5.297, 2.139, 18.433], [8.771, 0.979, 14.584], [7.108, 9.202, 22.322], [8.706, 1.917, 16.373], [3.326, 2.206, 20.936], [5.854, 9.2, 20.739], [9.688, 3.955, 21.214], [0.559, 0.454, 22.689], [10.084, 6.489, 16.148], [8.575, 9.204, 20.928], [4.556, 3.629, 16.572], [8.603, 9.567, 14.346], [4.438, 7.458, 21.227], [5.274, 1.159, 16.586], [8.255, 7.453, 22.745], [3.0, 3.955, 22.749], [2.188, 6.108, 16.85], [5.812, 3.957, 22.697], [10.342, 8.844, 16.718], [8.253, 3.955, 22.741], [1.85, 9.204, 22.322], [1.904, 4.264, 18.873], [0.558, 7.455, 22.689], [6.984, 3.412, 18.295], [3.2, 2.024, 18.213], [6.523, 5.455, 18.702], [4.599, 0.244, 19.106], [3.504, 10.398, 17.112], [0.602, 5.699, 20.733], [8.4, 5.573, 13.609], [1.852, 5.703, 22.321], [7.107, 5.705, 22.322], [9.94, 7.59, 18.978], [7.042, 0.866, 18.824], [8.351, 5.546, 17.803], [9.689, 0.456, 21.216], [3.323, 9.208, 20.936], [2.999, 0.456, 22.751], [3.324, 5.707, 20.935], [0.598, 2.203, 20.734], [8.255, 0.454, 22.744], [4.44, 0.456, 21.228], [9.845, 3.551, 19.005], [8.553, 7.536, 17.243], [6.357, 9.43, 18.609], [0.439, 9.429, 18.502], [4.44, 3.957, 21.225], [1.484, 2.751, 12.923], [5.151, 2.57, 15.044], [4.963, 6.107, 17.717], [0.6, 9.2, 20.734], [8.572, 2.204, 20.928], [1.852, 2.204, 22.321], [2.998, 7.455, 22.75], [3.472, 4.772, 17.677], [4.062, 3.254, 13.416], [4.774, 7.374, 15.902], [6.699, 1.366, 10.306], [9.426, 7.563, 14.077], [0.161, 5.516, 18.28], [6.776, 1.589, 14.271], [2.011, 10.057, 13.9], [1.331, 0.608, 17.311], [0.958, 2.984, 16.65], [7.288, 6.972, 15.511], [6.476, 9.816, 15.472], [9.09, 4.282, 15.741], [3.012, 9.064, 15.619], [7.493, 3.432, 12.878]]}, "notes_on_the_results": {"known_limit": "Where our DFT code holds a lanthanide's 4f shell in the core, it uses pslibrary's PAW files with an added f projector. That projector was set by agreement with VASP, so a repeat in VASP isn't wholly independent. "}, "run_times": ["melt and quench of 2 cells with the learned potential PET-MAD, 64 runs (158 atoms): 2,603 to 5,170 s each on 4 vCPUs (AMD EPYC, Intel Xeon).", "r²SCAN relaxation in our DFT code, 127 runs (158 atoms): 119 to 779 s each on 16 vCPUs (AMD EPYC, Intel Xeon).", "HSE06 single point in our DFT code, 4 runs (158 atoms): 431 to 1,361 s each on 16 vCPUs (AMD EPYC, Intel Xeon)."]}